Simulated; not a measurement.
{"formula": "Ba3Mg2As4", "space_group": "C2/m", "property": "phonon spectrum", "method": {"name": "harmonic phonons by finite displacements in r²SCAN+rVV10", "program": "The DFT code for the forces and phonopy 4.13 for the interpolation, with our own scripts for the force constants and sums", "known_error": "In our tests on crystals that r²SCAN makes metals without moments, the entropy at 298 K was typically 2% from the measured one and at worst 13% too low (13 crystals), the highest optical frequency at Γ, without any longitudinal shift, typically 4% and at worst 14% (14), and the zone's boundary wasn't tested."}, "notes": ["The force constants are from frozen waves at 6 distinct wavevectors, on a superlattice that is at least 9 Å across.", "The electrons are smeared by 0.15 eV, which weakens any anomaly that comes from the Fermi surface.", "On a superlattice under 10 Å across the displacements may be off by 5% or more, since it has few of the long waves on which they rest.", "The sums over the modes are given whether or not the crystal survives to each temperature, and leave out anharmonicity, thermal expansion and the electrons' part.", "The k-points can move a metal's low modes far: in our tests a denser mesh raised one by half in one metal, and made a large imaginary one real in another.", "An instability that the Fermi surface causes between the calculated wavevectors could be missed, as could a weak one to a uniform strain.", "The Debye temperature is that of a Debye spectrum with the same mean frequency, and can lie far from the usual one, which rests on the sound waves.", "The dispersion's lines are in the reciprocal axes of the conventional cell, and run from Γ up to the wave that doubles the primitive cell. A point with * is interpolated, which is least sure for the lowest branches, and can make a real mode imaginary. On a superlattice under 10 Å across, a low mode with * can be off by half or more, as one was in our test of HfVGe.", "Wavevectors q are in the reciprocal axes of the conventional cell."], "caution": "Some of these results are doubtful; see the notes after them.", "structure": {"cell": {"a": 17.124, "b": 4.563, "c": 7.296, "beta": 112.28}, "sites": [["Ba", "2a", 0, 0, 0], ["Ba", "4i", 0.1403, 0, 0.5642], ["Mg", "4i", 0.3237, 0, 0.0252], ["As", "4i", 0.207, 0, 0.1822], ["As", "4i", 0.4873, 0, 0.3204]], "relaxed_in": "r²SCAN+rVV10", "starting_structure": "a calculated one, made by putting other elements into a structure from the Materials Project or the Crystallography Open Database and relaxing it with the learned potential PET-OMat"}, "values": {"has_imaginary_modes": false, "highest_frequency_cm-1": 289, "optical_frequencies_at_gamma_cm-1": [51, 72, 74, 76, 81, 82, 83, 88, 98, 103, 115, 115, 116, 122, 124, 146, 162, 227, 229, 242, 252, 260, 265, 276], "frequencies_at_zone_boundary_cm-1": {"q = (1, 0, 1/2)": [41, 50, 53, 57, 62, 71, 73, 77, 88, 94, 98, 100, 105, 110, 116, 117, 120, 127, 143, 170, 227, 227, 241, 252, 262, 265, 281], "q = (1, 0, 0)": [43, 45, 52, 52, 52, 69, 72, 78, 84, 92, 93, 95, 98, 110, 115, 116, 125, 128, 142, 164, 228, 236, 240, 252, 260, 264, 279], "q = (0, 0, 1/2)": [47, 50, 55, 55, 57, 67, 70, 81, 84, 92, 93, 97, 103, 112, 114, 116, 119, 140, 146, 169, 227, 234, 243, 252, 255, 264, 287], "q = (1/2, 1/2, 1/2)": [50, 59, 60, 75, 79, 82, 82, 87, 88, 106, 107, 111, 114, 119, 123, 126, 134, 135, 162, 162, 227, 229, 234, 235, 238, 285, 288], "q = (1/2, 1/2, 0)": [65, 68, 68, 79, 81, 83, 84, 85, 96, 103, 107, 109, 111, 116, 118, 123, 134, 136, 159, 160, 227, 227, 234, 236, 240, 286, 289]}, "dispersion_cm-1": {"(ζ, 0, 0)": {"ζ = 0": [0, 0, 0, 51, 72, 74, 76, 81, 82, 83, 88, 98, 103, 115, 115, 116, 122, 124, 146, 162, 227, 229, 242, 252, 260, 265, 276], "ζ = 1/2*": [26, 26, 43, 51, 66, 67, 72, 77, 86, 88, 89, 97, 104, 115, 116, 117, 120, 126, 144, 162, 229, 232, 240, 252, 260, 264, 278], "ζ = 1": [43, 45, 52, 52, 52, 69, 72, 78, 84, 92, 93, 95, 98, 110, 115, 116, 125, 128, 142, 164, 228, 236, 240, 252, 260, 264, 279]}, "(0, ζ, 0)": {"ζ = 0": [0, 0, 0, 51, 72, 74, 76, 81, 82, 83, 88, 98, 103, 115, 115, 116, 122, 124, 146, 162, 227, 229, 242, 252, 260, 265, 276], "ζ = 1/2*": [65, 68, 70, 80, 81, 83, 83, 85, 94, 105, 106, 110, 112, 115, 117, 124, 132, 138, 159, 160, 227, 227, 235, 235, 240, 287, 288], "ζ = 1": [43, 45, 52, 52, 52, 69, 72, 78, 84, 92, 93, 95, 98, 110, 115, 116, 125, 128, 142, 164, 228, 236, 240, 252, 260, 264, 279]}, "(0, 0, ζ)": {"ζ = 0": [0, 0, 0, 51, 72, 74, 76, 81, 82, 83, 88, 98, 103, 115, 115, 116, 122, 124, 146, 162, 227, 229, 242, 252, 260, 265, 276], "ζ = 1/4*": [28, 30, 48, 55, 62, 68, 71, 78, 83, 90, 92, 100, 108, 111, 115, 116, 120, 130, 146, 165, 227, 232, 241, 252, 258, 264, 281], "ζ = 1/2": [47, 50, 55, 55, 57, 67, 70, 81, 84, 92, 93, 97, 103, 112, 114, 116, 119, 140, 146, 169, 227, 234, 243, 252, 255, 264, 287]}}, "density_of_states": {"bin_width_cm-1": 20, "percent_of_modes": [0, 1, 7, 16, 14, 19, 10, 4, 4, 0, 0, 12, 5, 4, 4]}, "mean_frequency_cm-1": 137, "mean_frequency_by_element_cm-1": {"Ba": 83, "Mg": 234, "As": 130}, "debye_temperature_of_the_mean_frequency_K": 264, "widest_gap_cm-1": 52, "branch_groups": [{"branches": 20, "range_cm-1": [0, 170], "kinetic_energy_percent": {"As": 52, "Ba": 45}}, {"branches": 7, "range_cm-1": [222, 289], "kinetic_energy_percent": {"Mg": 75, "As": 24}}], "zero_point_energy_meV_per_atom": 25.5, "vibrational_free_energy_meV_per_atom": {"50 K": 25, "100 K": 19, "200 K": -5, "298 K": -41, "600 K": -193, "1000 K": -454}, "vibrational_entropy_J_per_K_mol_atoms": {"50 K": 5.7, "100 K": 15.6, "200 K": 29.9, "298 K": 39.2, "600 K": 56.2, "1000 K": 68.9}, "isochoric_heat_capacity_J_per_K_mol_atoms": {"50 K": 10.4, "100 K": 18.0, "200 K": 22.6, "298 K": 23.8, "600 K": 24.7, "1000 K": 24.8}, "isochoric_specific_heat_at_298_K_J_per_g_K": 0.282, "mean_on_site_force_constant_N_per_m": {"Ba": 62, "Mg": 82, "As": 87}, "rms_displacement_along_one_axis_at_298_K_Å": {"Ba": 0.105, "Mg": 0.102, "As": 0.101}, "rms_displacement_along_one_axis_at_0_K_Å": {"Ba": 0.041, "Mg": 0.058, "As": 0.045}, "rms_displacement_by_axis_at_298_K_Å": {"Ba": {"a": 0.104, "b": 0.106, "c": 0.107}, "Mg": {"a": 0.101, "b": 0.1, "c": 0.106}, "As": {"a": 0.096, "b": 0.108, "c": 0.098}}}, "ground_state": {"method": "r²SCAN+rVV10", "program": "dft", "energy_above_hull_meV_per_atom": 7, "magnetic_order": "none"}, "notes_on_the_results": {"notes": ["The zone's boundary is listed only where a wave doubles the cell. The softest mode there has 54% of its kinetic energy on Ba and 39% on As, and moves the atoms mostly along b. Ba moves furthest.", "It's calculated as a metal, without LO–TO splitting, so if the real crystal has a gap, the top of each band of modes may be too low.", "The remaining notes are on the crystal's structure and ground state.", "The ground state's bands, in r²SCAN+rVV10, touch or overlap only slightly, and that functional can close a real gap."]}, "run_times": {"this_property": ["r²SCAN+rVV10 single point, 81 runs: from 18 s (9 atoms, 256 k-points) to 51 s (18 atoms, 128 k-points) on 16 vCPUs, summing to 45 min.", "phonopy, phonon spectrum and thermal properties from given force constants (9 atoms): 2 s on 4 vCPUs (AMD EPYC).", "phonopy, phonon density of states from given force constants (9 atoms): 2 s on 4 vCPUs (AMD EPYC).", "phonopy, phonon dispersion from given force constants (9 atoms): 2 s on 4 vCPUs (AMD EPYC).", "Together these used 12 vCPU-hours."]}}